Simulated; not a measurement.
{"formula": "SrThN2", "space_group": "R-3m", "property": "electric field gradients and quadrupole couplings", "method": {"name": "r²SCAN", "program": "dft", "known_error": "In our tests on 74 crystals, 83 quadrupole couplings of various elements lay typically 10% from the measured ones, and within 25% four times in five, though small ones can be far off."}, "notes": ["The gradients are for atoms at rest. Vzz is the tensor's principal value of largest size. A coupling is the size of eQVzz/h, for the isotope's tabulated quadrupole moment Q (Stone, IAEA, INDC(NDS)-0833, 2021).", "Spin–orbit coupling is left out, which can move the gradients at and beside Th. In our tests it moved some heavy elements' by next to nothing, and Bi's in Bi₂Se₃ by over half.", "We haven't compared a gradient at Th with measurement, so the known error doesn't cover it.", "The remaining notes are on the crystal's structure and ground state.", "The gap in r²SCAN is typically 20 to 30% too narrow, by our tests.", "With spin–orbit coupling a gap in r²SCAN is usually too narrow, so it needn't be nearer the real one than the gap without."], "caution": "The crystal's structure or ground state is in some doubt; see the notes after the results.", "values": {"sites": {"Sr": {"Vzz_1e21_V_per_m2": -4.82, "asymmetry": 0.0, "isotope": "87Sr", "quadrupole_coupling_size_MHz": 35.6, "highest_NQR_line_MHz": 5.93}, "Th": {"Vzz_1e21_V_per_m2": 35.1, "asymmetry": 0.0, "isotope": "229Th", "quadrupole_coupling_size_MHz": 2637, "highest_NQR_line_MHz": 791}, "N": {"Vzz_1e21_V_per_m2": 1.07, "asymmetry": 0.0, "Vzz_axis": "along c", "isotope": "14N", "quadrupole_coupling_size_MHz": 0.53, "highest_NQR_line_MHz": 0.397}}}, "structure": {"cell": {"a": 3.725, "c": 18.259}, "sites": [["Sr", "3a", 0, 0, 0], ["Th", "3b", 0, 0, 0.5], ["N", "6c", 0, 0, 0.2368]], "relaxed_in": "r²SCAN", "starting_structure": "a calculated one, made by putting other elements into a structure from the Materials Project or the Crystallography Open Database and relaxing it with the learned potential PET-OMat"}, "ground_state": {"method": "r²SCAN", "program": "dft", "energy_above_hull_meV_per_atom": 0, "magnetic_order": "none"}, "notes_on_the_results": {"notes": ["By Löwdin's projections, N's p orbital along the axis of Vzz holds 1.37 electrons, and the two across it 1.40 each on average. These counts move charge from anions to cations, so they compare only between sites with like neighbours, and to about 0.03 electron. In our tests an imbalance of under 0.2 electron followed the gradient poorly.", "The remaining notes are on the crystal's structure and ground state.", "Learned potentials relaxed some other structures of this formula and put them higher, and DFT didn't calculate them, so one may still be lower."]}, "run_times": {"this_property": ["r²SCAN single point with electric field gradients (4 atoms, 500 k-points): 8 s on 4 vCPUs (Intel Xeon).", "r²SCAN single point (4 atoms, 500 k-points): 7 s on 4 vCPUs (Intel Xeon).", "Together these used 60 vCPU-seconds."]}}